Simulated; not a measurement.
{"fragment": "HCO", "formula": "CHO", "covered_by": "hfac*, 3 in the cell, or 1.6 a nm²", "abbreviations": {"hfac": "hexafluoroacetylacetonate, C5HO2F6"}, "face": "Ir(211)", "about": "Part of a network of reactions for the thermal atomic layer deposition of Ir on itself. The slab was cut from the crystal at rev-vdW-DF2's lattice (a = 3.859 Å), and is 8.5 Å thick, with its lowest 50% of atoms held. It has (111) terraces three atoms wide, between (100) steps. In rev-vdW-DF2's tests of this slab with Cl, CO and an adatom, a finer k-mesh than the energies' moved an energy of adsorption by up to 0.008 eV (0.4%), a wider cell (where the site was the same) by 0.009 eV (0.5%), and more held layers by 0.02 eV (1.2%), where the percentages are of those energies' mean size.", "method": "Plane-wave PAW DFT in our DFT code. rev-vdW-DF2 made the structures and vibrations, from starts that learned potentials proposed, and r²SCAN+rVV10, optB88-vdW and RPBE are single points on those structures. optB88-vdW is close kin to rev-vdW-DF2, so their agreement shows little. RPBE has no dispersion, so it binds large fragments too weakly, to the slab and to each other. A star marks what is adsorbed. Energies are electronic, with no zero-point energy unless they say so. PET-MAD ran with D3 dispersion. The slab is Ir120, with its lowest 60 atoms held, in a cell of 1.82 nm² by 27.5 Å, with a dipole correction. Its k-mesh is 2×2 shifted for structures and 2×2 shifted for energies, which are extrapolated from a Gaussian smearing of 0.2 eV. Each energy had a search for lower electronic states. rev-vdW-DF2's also tested for a magnet, and the other methods have spin only where it found one. In a bond or a structure the slab's atoms are marked (s) and the layer's (l), and z is from the slab's highest atom under the layer alone. Atoms count as bonded within 1.22 times the sum of their covalent radii plus 0.1 Å, and hollows of different stacking aren't told apart. Wavenumbers are with the slab held still, so by the reduced mass the stretch of a bond to one of its atoms is too low, by up to about half where that atom is much the lighter. The layer is held still too, so the stretch of a heavy atom's bond to one of its light atoms can be several times too low. The layer's copies are spectators, and whatever the equation names is added to them. Every structure has that same count, which stay whole on the slab but are arranged anew, and its energy is taken against the layer alone, as its own search arranged it, which needn't be the lowest way. What is added can squeeze the spectators into the rest of a small cell, which can cost more than on a wide face at this coverage. Only a metal atom that is added, bare or in a complex, may bond to spectators, and not if one of its ligands is their like. Any other bond to one counts as another species, and so as another step. Whether such a layer would form, or last at a process's temperature, isn't tested here.", "the_layer_alone_in_rev-vdW-DF2": {"copies_by_their_bonds": {"C to 1 Ir (×2); O to 1 Ir (×2)": 2, "C to 1 Ir (×2); O to 1 Ir": 1}}, "known_errors": ["Against 9 binding energies of H, O and small molecules on Ru, Rh and Ir, derived from measurements, the mean absolute error was 0.33 eV (29% of the mean size) in rev-vdW-DF2, 0.49 (43%) in r²SCAN+rVV10, 0.33 (29%) in optB88-vdW and 0.29 (25%) in RPBE. In rev-vdW-DF2, all of them were too strong. RPBE's error is mostly that of NH₃ and two alkanes, which it binds too weakly or not at all. In rev-vdW-DF2, 7 differences between them of over 0.2 eV (0.61 on average) were 25% off, and 100% had the right sign. So rev-vdW-DF2 missed our pass mark (0.2 eV and 25%, with differences under 50% off and 85% right in sign). Trends between faces are barely tested. No measured case had a halogen, a precursor or a large ligand, or was on Mo or a compound.", "That check is of clean faces. Among spectators only two values were checked, water's binding among O on Ru and CO's barrier to burning among O on Rh (with 0.44 of a layer, against the measured 0.5), and the mean absolute error was 0.18 eV (20% of the mean size) in rev-vdW-DF2, 0.33 (37%) in r²SCAN+rVV10, 0.18 (21%) in optB88-vdW and 0.27 (30%) in RPBE. These are too few for a pass.", "A lower arrangement may exist. A fragment that is no step's reactant has seldom had such a start.", "Of 161 random states and tops on covered faces, a search twice as long from another seed found one lower by over 0.1 eV for 29 (18%), by 1.12 eV at most, and only a higher one for 25. It found one for 1 of the 2 that had none.", "In 14 random cases with no spin in the narrower cells, VASP's r²SCAN+rVV10 gave the saddles' heights over their two ends within 0.008 eV of this program's on average (1.0% of their mean size), and 0.04 eV at worst."], "search": "The learned potential PET-MAD relaxed 66 starts, and then 32 changes to the lowest. Some were set aside, as it bonded to a spectator (6 starts); it broke up (5 starts). Another learned potential relaxed the lowest again. DFT relaxed 4 of the proposed structures.", "reaction": "CH4(g) + H2O(g) → HCO* + 2.5 H2(g)", "its_energy_eV": {"covered": {"rev-vdW-DF2": 0.63, "r²SCAN+rVV10": 0.7, "optB88-vdW": 0.57, "RPBE": 1.22, "range": "0.65 eV, 83% of their mean size (0.13 eV without RPBE)", "signs": "agree"}, "clean": {"rev-vdW-DF2": 0.65, "r²SCAN+rVV10": 0.71, "optB88-vdW": 0.6, "RPBE": 1.18}}, "rise_from_the_clean_face_eV": {"rev-vdW-DF2": -0.02, "r²SCAN+rVV10": -0.01, "optB88-vdW": -0.04, "RPBE": 0.04, "range": "0.08 eV, of values near zero (0.03 eV without RPBE)", "signs": "differ, but only by RPBE's"}, "in_rev-vdW-DF2": {"bonded": "C to 1 Ir; O to 1 Ir", "bonded_on_the_clean_face": "C to 1 Ir; O to 1 Ir", "bonds_to_the_slab_Å": {"C1–Ir(s)": [1.95], "O3–Ir(s)": [2.11]}, "own_bonds_Å": {"C1–H2": 1.11, "C1–O3": 1.27}, "bader_charge_e": -0.26, "bader_charges_e": {"C1": 0.64, "H2": 0.1, "O3": -1.0}, "work_function_eV": {"the_layer_alone": 5.92, "with_it": 5.85}, "wavenumbers_cm-1": "83 229 250 398 605 767 1212 1337 2903", "to_the_nearest_spectators_Å": ["O3–F(l) 2.95", "O3–O(l) 3.72", "O3–F(l) 4.65"], "structure_Å": "C1 0.00 0.00 1.74; H2 0.30 -0.57 2.64; O3 -0.23 1.24 1.90; Ir(s) -0.13 -0.77 -0.04; Ir(s) -0.66 1.87 -0.06; F(l) -2.99 1.66 2.86; O(l) -1.38 4.78 2.00; F(l) 3.27 3.62 3.82"}, "notes": ["Some of the clean face's values are from a cell of another width."], "run_times": ["a search for a fragment's layers with the learned potential PET-MAD (218 atoms): 7,757 s on 16 vCPUs (AMD EPYC).", "anneals by molecular dynamics, and relaxations with a learned potential, and not DFT (162 atoms): 133 s on one shared H100.", "relaxations with a learned potential, and not DFT, 2 runs (162 to 165 atoms): 2 to 3 s each on one shared H100.", "rev-vdW-DF2 relaxation of a slab in our DFT code, 8 runs (162 to 165 atoms): 391 to 2,039 s each on 16 vCPUs (AMD EPYC, Intel Xeon).", "rev-vdW-DF2 single point on a slab in our DFT code, with a search for lower electronic states, 4 runs (162 to 165 atoms): 148 to 1,115 s each on 16 vCPUs (AMD EPYC, Intel Xeon).", "a search for a fragment's poses with the learned potential PET-MAD (123 atoms): 268 s on 16 vCPUs (AMD EPYC).", "a search for a fragment's poses among spectators with the learned potential PET-MAD (165 atoms): 1,270 s on 16 vCPUs (Intel Xeon).", "r²SCAN+rVV10 single point on a slab in our DFT code, with a search for lower electronic states, 2 runs (162 to 165 atoms): 311 to 319 s each on 16 vCPUs (AMD EPYC).", "optB88-vdW single point on a slab in our DFT code, with a search for lower electronic states, 2 runs (162 to 165 atoms): 113 to 333 s each on 16 vCPUs (AMD EPYC, Intel Xeon).", "RPBE single point on a slab in our DFT code, with a search for lower electronic states, 2 runs (162 to 165 atoms): 97 to 130 s each on 16 vCPUs (AMD EPYC).", "rev-vdW-DF2 force constants of an adsorbate by finite differences in our DFT code (165 atoms): 856 s on 16 vCPUs (AMD EPYC)."]}